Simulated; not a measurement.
{"formula": "In(NO3)3", "space_group": "Cc", "property": "point defect", "of": {"defect": "interstitial In"}, "method": {"name": "r²SCAN supercell at one k-point, searched from several starting structures in PBEsol, corrected for its size, and set against HSE06's band edges", "program": "VASP 6.6.1, with our DFT code for the band edges and the permittivity, and pydefect 0.10.1 for the correction"}, "notes": ["Charges from +3 to −1 were calculated, in a supercell of 104 atoms whose images lie 11.7 Å apart. There, at one mean-value k-point, away from Γ, VASP relaxed ten defect structures with PBEsol, and then, with r²SCAN, the best at each charge that the defect held. A relaxation stops, often at its first step in the second functional, once it is predicted to gain under 4 meV more in the first or 8 meV in the second, and that gain is counted. One that runs out of steps may have up to 50 meV left. The size correction (after Kumagai and Oba) uses a static permittivity of 4.3 to 5.6 by axis.", "Each charge's spin was chosen at a k-point that splits degenerate levels, and in PBEsol unless another came close there, so a higher one may be the true one. Only its likeliest places were calculated, so a lower one may have been missed. Only the nearest neighbours are listed, so longer bonds may be left out.", "The remaining notes are on the crystal's structure and ground state.", "The gap in r²SCAN is typically 20 to 30% too narrow, by our tests."], "caution": "Some of these results are doubtful; see the notes after them.", "values": {"stable_charges": null, "transition_levels": null, "formation_energy_with_fermi_level_at_valence_band_top_eV": null, "formation_energy_with_fermi_level_in_mid_gap_eV": null}, "structure": {"cell": {"a": 13.713, "b": 7.641, "c": 8.842, "beta": 122.23}, "sites": [["In", "4a", 0, 0.2292, 0], ["N", "4a", 0.0294, 0.4918, 0.7616], ["N", "4a", 0.2309, 0.162, 0.1845], ["N", "4a", 0.4321, 0.4388, 0.6996], ["O", "4a", 0.0424, 0.3321, 0.8116], ["O", "4a", 0.0559, 0.3864, 0.3635], ["O", "4a", 0.1615, 0.0593, 0.0649], ["O", "4a", 0.1908, 0.2958, 0.2156], ["O", "4a", 0.3361, 0.1312, 0.2678], ["O", "4a", 0.3648, 0.3312, 0.5858], ["O", "4a", 0.4074, 0.5103, 0.8023], ["O", "4a", 0.4879, 0.0118, 0.5952], ["O", "4a", 0.5246, 0.4723, 0.7075]], "relaxed_in": "r²SCAN", "starting_structure": "a calculated one from the Alexandria database"}, "ground_state": {"method": "r²SCAN", "program": "our DFT code", "energy_above_hull_meV_per_atom": 0, "magnetic_order": "none"}, "notes_on_the_results": {"notes": ["The band edges are HSE06's, by our DFT code, 5.3 eV apart. Aligned by the mean electrostatic potential, HSE06's valence-band top lies 0.97 eV below r²SCAN's, and its conduction-band bottom 0.54 eV above r²SCAN's, whose gap is 3.79 eV with the supercell's settings. Unless it is said below, a deep level stays put while those edges move, so its depth changes by that edge's shift.", "The defect's levels aren't settled, since at a charge of +3 a run didn't finish or didn't settle.", "The study goes on without counting those runs of the defect, so none of the numbers below is settled. That leaves no calculated state at a charge of +3, though one there may be stable. It may lie far lower, so any formation energy below may be far too high, and any charge beyond those that were calculated is a guess. As the Fermi level rises through the gap, the defect's charge goes from +2 to +1, then −1. (+2/+1) lies 1.27 eV above the valence-band top and 4.03 eV below the conduction-band bottom. (+1/−1) lies 3.54 eV above the valence-band top and 1.76 eV below the conduction-band bottom. It takes more than one electron at once (negative U), and there the charge 0 lies 0.53 eV higher.", "At a charge of +2, with one unpaired electron and 61% of the atoms' spin on one In, it has 4 O at 2.24 to 2.58 Å, and 3 O atoms have moved 0.7 to 0.9 Å towards it. At a charge of +1, it has 7 O at 2.74 to 3.28 Å and 1 N at 3.30 Å. At a charge of −1, it has 1 O at 2.03 Å, and one O atom has moved 1.1 Å off its site.", "Formation energy, not settled: 3.72 eV with the Fermi level in mid-gap (−0.20 eV at the valence-band top and 2.84 eV at the conduction-band bottom), with a chemical potential, counted from the element at 0 K, of −4.63 eV for In, in equilibrium with solid In₂O₃ from the Materials Project. By these energies the crystal can't form from N₂ and O₂ at 1000 K and 1 bar (−1.03 eV for N and −1.10 eV for O), so the growth that needs the least of those gases is taken, whether or not it is the best. Where the energy is below zero, the defect would form until it had moved the Fermi level.", "At a charge of +2 the defect can capture an electron from the conduction-band bottom, which frees 4.03 eV. Its luminescence isn't settled, since its levels aren't, so these numbers are only for information. The atoms then move, by 10.4 amu^½ Å in mass-weighted distance, and give 1.60 eV to phonons, so the emission peaks at 2.42 eV. Of that relaxation, 0.30 eV is the correction for the cell's size, mostly for the ions' polarisation beyond it. The motion and its forces are only those within the cell. By the forces that set off that motion, the phonons' mean energy is 50 meV, and so the Huang–Rhys factor is 32. That makes the band 0.67 eV wide at half its height in the cold, and 0.77 eV at 300 K. The two states' parabolas cross 0.92 eV up, which is the classical barrier to capture without light. Any error in HSE06's gap passes into these energies.", "At a charge of +3 at least one starting structure didn't settle, or rearranged the whole cell, and is left out.", "The remaining notes are on the crystal's structure and ground state.", "The crystal's relaxation moved far from the starting structure."], "on_the_method": {"known_error": "This sort of defect wasn't checked systematically, but donors' levels deeper than 0.1 eV were 0.4 eV from measured ones on average, and anion vacancies' 0.6 eV; formation energies were 0.5 eV off for Schottky and Frenkel pairs, nearly all in halides, and a like calculation of neutral oxygen vacancies was 0.8 eV off."}}, "run_times": {"this_property": ["Our DFT code, r²SCAN single point (26 atoms, 3×3×3 k-mesh): 17 s on 4 vCPUs (AMD EPYC).", "Our DFT code, HSE06 single point with band energies (26 atoms, 16 k-points, bands at 1 k-point): 93 s on 16 vCPUs (AMD EPYC).", "Our DFT code, r²SCAN single point with band energies (26 atoms, 60 k-points, bands at 4 k-points): 12 s on 16 vCPUs (AMD EPYC).", "Our DFT code, r²SCAN DFPT Γ-point phonons, permittivity and Born charges with their ground state (26 atoms, 3×3×3 k-mesh, further k-points of its own for the field's response): 82 s on 16 vCPUs (AMD EPYC).", "pydefect, finite-size charge corrections, 12 runs: 2 to 3 s each on 4 vCPUs, summing to 28 s.", "Its runs, timed or not, include those on the perfect crystal, and any on an element, but not those behind its hull of competing phases."]}}